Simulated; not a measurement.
{"series": "Loss of OH2 from Zr(OH2)Z4 as a neutral molecule, in the gas", "what_changes": "the ligand Z, which stays", "about": "These values are gathered from the members' own records, and the series may have further members that aren't given here. A pair of members is compared in the methods that have both. The methods disagree on it if two put it in opposite orders, each by more than any stated margin, and it's otherwise too close to tell if one is within that margin. Signs are counted likewise. A percentage is null where the mean size is within the margin. Agreement between methods doesn't show that they're right.", "quantities": [{"quantity": "the reaction's enthalpy at 298 K, in kJ/mol", "methods_and_checks": ["Single points, in Gaussian bases, on PBE0-D3(BJ) structures, with shared vibrational and spin–orbit terms. CCSD(T) is in a triple-zeta basis, with MP2's correction to quadruple zeta. A member may never have been made. The check that follows covers only the members that are marked as within it. On 25 measured binding enthalpies of neutral ligands (mostly CO on transition metals, and amines and ethers on group 13), ωB97M-V is off by a mean of 13 kJ/mol (12%), and misses the marks that were set beforehand."], "members": [{"member": "ZrF4(OH2) (Z = F)", "ωB97M-V": 69.4, "PBE0-D3(BJ)": 63.5, "r²SCAN-D4": 68.6, "ωB97M(2)": 68.5, "CCSD(T)": 69.8}, {"member": "ZrCl4(OH2) (Z = Cl)", "ωB97M-V": 63.5, "PBE0-D3(BJ)": 58.1, "r²SCAN-D4": 60.6, "ωB97M(2)": 61.6, "CCSD(T)": 60.0}, {"member": "Zr(NMe2)4(OH2) (Z = NMe2, dimethylamido)", "ωB97M-V": 31.9, "PBE0-D3(BJ)": 28.0, "r²SCAN-D4": 30.7, "ωB97M(2)": 29.8, "CCSD(T)": 30.3}, {"member": "Zr(OMe)4(OH2) (Z = OMe, methoxo)", "ωB97M-V": 41.1, "PBE0-D3(BJ)": 36.3, "r²SCAN-D4": 43.6, "ωB97M(2)": 40.2, "CCSD(T)": 40.4}], "agreement": {"margin": 4.0, "all methods": {"on_each_member's_sign": {"agree": 4, "disagree": 0}, "on_each_pair's_order": {"agree": 6, "disagree": 0}}, "PBE0-D3(BJ) against ωB97M-V": {"on_each_member's_sign": {"agree": 4, "disagree": 0}, "on_each_pair's_order": {"agree": 6, "disagree": 0}, "mean_difference": -5.0, "mean_absolute_difference_as_percent_of_the_mean_size": 9.7, "mean_absolute_difference_in_changes_between_members_as_percent_of_their_mean_size": 4.9}, "r²SCAN-D4 against ωB97M-V": {"on_each_member's_sign": {"agree": 4, "disagree": 0}, "on_each_pair's_order": {"agree": 6, "disagree": 0}, "mean_difference": -0.6, "mean_absolute_difference_as_percent_of_the_mean_size": 3.6, "mean_absolute_difference_in_changes_between_members_as_percent_of_their_mean_size": 12.3}, "ωB97M(2) against ωB97M-V": {"on_each_member's_sign": {"agree": 4, "disagree": 0}, "on_each_pair's_order": {"agree": 6, "disagree": 0}, "mean_difference": -1.45, "mean_absolute_difference_as_percent_of_the_mean_size": 2.8, "mean_absolute_difference_in_changes_between_members_as_percent_of_their_mean_size": 3.4}, "CCSD(T) against ωB97M-V": {"on_each_member's_sign": {"agree": 4, "disagree": 0}, "on_each_pair's_order": {"agree": 6, "disagree": 0}, "mean_difference": -1.35, "mean_absolute_difference_as_percent_of_the_mean_size": 3.0, "mean_absolute_difference_in_changes_between_members_as_percent_of_their_mean_size": 9.3}}}, {"quantity": "the length of the bond that breaks, in Å", "methods_and_checks": ["Relaxed in PBE0-D3(BJ), in the DFT code. On 33 measured gas-phase bond lengths, PBE0-D3(BJ) is off by a mean of 0.009 Å (0.5%), and passes the marks that were set beforehand."], "members": [{"member": "ZrF4(OH2) (Z = F)", "PBE0-D3(BJ)": 2.394}, {"member": "ZrCl4(OH2) (Z = Cl)", "PBE0-D3(BJ)": 2.374}, {"member": "Zr(NMe2)4(OH2) (Z = NMe2, dimethylamido)", "PBE0-D3(BJ)": 2.587}, {"member": "Zr(OMe)4(OH2) (Z = OMe, methoxo)", "PBE0-D3(BJ)": 2.442}]}]}